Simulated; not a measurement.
{"formula": "ScPO4", "space_group": "I4_1/amd", "property": "the optical frequencies, with the atoms that move in each", "method": {"name": "lattice dynamics at Γ, starting from the crystal as relaxed in r²SCAN+D3", "program": "our DFT code", "run_in": "r²SCAN+D3", "as_run": ["Our DFT code calculated the vibrations at Γ by perturbation theory in r²SCAN+D3, for the relaxed crystal."], "in_general": "The harmonic frequencies at the zone centre of the primitive cell are calculated in the ground state's own method and magnetic order, for a metal or an insulator. They leave out the longitudinal shift, anharmonicity and the rest of the zone, so they can't show that a crystal is stable. Against 15 or more crystals' measurements, r²SCAN's and HSE06's highest frequency was typically 2 or 3% off, more if soft. Our DFT code gives the force constants, or VASP the forces on displaced atoms, from which our own scripts take them. The scripts impose the crystal's symmetry and the acoustic sum rule, and find the modes."}, "notes": ["Our DFT code calculated the vibrations at Γ by perturbation theory in r²SCAN+D3, for the relaxed crystal."], "values": {"lowest_optical_vibration_at_Γ_in_cm⁻¹": 119, "highest_vibration_at_Γ_without_the_longitudinal_shift_in_cm⁻¹": 1089}, "structure": {"origin_choice": 2, "cell": {"a": 6.566, "c": 5.785}, "sites": [["Sc", "4a", 0, 0.75, 0.125], ["P", "4b", 0, 0.25, 0.375], ["O", "16h", 0, 0.0693, 0.2065]], "relaxed_in": "r²SCAN+D3", "starting_structure": "a measured one from the Crystallography Open Database"}, "notes_on_the_results": {"notes": ["Optical vibrations at Γ in cm⁻¹, each with the element that has the largest share of its kinetic energy: 119 (100% O), 183 (×2, 89% O), 233 (×2, 51% Sc), 245 (86% Sc), 261 (100% O), 280 (×2, 64% Sc), 320 (100% O), 330 (60% Sc), 337 (×2, 46% O), 350 (62% O), 357 (×2, 96% O), 432 (100% O), 473 (100% O), 501 (×2, 69% O), 565 (100% O), 587 (×2, 75% O), 645 (58% O), 666 (69% O), 995 (×2, 60% O), 1007 (100% O), 1028 (100% O), 1041 (×2, 61% O), 1080 (56% O), 1089 (63% O). In a polar crystal these are the transverse frequencies.", "Each element's frequency in cm⁻¹, if one of its atoms moved in every primitive cell, all in step, with the other atoms held, as a root mean square over sites and directions: Sc 284, P 737 and O 609. The root mean square of all the frequencies at Γ, with the three acoustic ones as zero, is 593 cm⁻¹."]}, "run_times": {"this_calculation": ["Our DFT code, r²SCAN+D3 DFPT Γ-point phonons with their ground state (12 atoms, 72 k-points): 24 s on 16 vCPUs (Intel Xeon)."]}}